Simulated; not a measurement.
{"formula": "Pb2Ti3O8", "space_group": "C2/m", "property": "relaxed structure and formation energy", "method": {"name": "r²SCAN+rVV10", "program": "dft", "known_error": "On layered crystals in our tests, it missed measured formation enthalpies by 0.08 eV per atom and volumes by 1.9% on average. Its competing phases and elements may have used one too. Put on one zero, their energies agreed within 0.13 meV per atom in nine of ten, but about one magnetic run in fifty ended in another state."}, "notes": ["A learned potential took the relaxation's first steps, and DFT finished it. No distortion of lower symmetry was looked for, except any that an order of spins or orbitals brings, so the crystal may be unstable against one.", "The values with spin–orbit coupling rest on a further run, with no atom moved. All the others leave it out. In our tests on four compounds of Pb, formation energies lay 0.12 eV per atom below measured enthalpies on average without the coupling, and 0.03 below with it.", "The hull is built from a list of measured and predicted phases of these elements, in the same method. Most of those were relaxed by a learned potential and then loosely by DFT, which in a few left the potential's cell as it was.", "In our tests the cohesive energies of 22 transition metals missed by 0.4 eV per atom on average, and a compound carries its elements' errors in proportion.", "Without spin–orbit coupling, which lowers free atoms of Tl, Pb, Bi and Po, the cohesive energy is too high.", "A label such as Ti1 counts that element's sites, in the structure's order.", "The formation energy is relative to fcc Pb, ω-Ti (lower in r²SCAN+rVV10 than its usual form) and O₂ molecules.", "Our list of phases has no other structure of this formula, so none was compared.", "The gap in r²SCAN+rVV10 is typically 20 to 30% too narrow, by our tests."], "structure": {"cell": {"a": 12.214, "b": 5.999, "c": 5.133, "beta": 109.71}, "sites": [["Pb", "4i", 0.2933, 0, 0.8368], ["Ti", "2a", 0, 0, 0], ["Ti", "4h", 0, 0.2591, 0.5], ["O", "4i", 0.0874, 0, 0.3974], ["O", "4i", 0.4022, 0, 0.5365], ["O", "8j", 0.0905, 0.2273, 0.8908]], "relaxed_in": "r²SCAN+rVV10", "before_relaxation": {"source": "a calculated one, made by putting other elements into a structure from the Materials Project or the Crystallography Open Database and relaxing it with the learned potential PET-OMat", "space_group": "C2/m", "cell": {"a": 12.352, "b": 6.079, "c": 5.204, "beta": 110.19}, "sites": [["Pb", "4i", 0.292, 0, 0.8351], ["Ti", "2a", 0, 0, 0], ["Ti", "4h", 0, 0.2597, 0.5], ["O", "4i", 0.0875, 0, 0.3981], ["O", "4i", 0.4033, 0, 0.5387], ["O", "8j", 0.0915, 0.2251, 0.891]]}}, "values": {"formation_energy_eV_per_atom": -2.744, "energy_above_hull_meV_per_atom": 39, "cohesive_energy_eV_per_atom": 6.11, "band_gap_eV": 1.89, "gap_is_direct": false, "least_direct_gap_eV": 2.05, "density_g_per_cm3": 6.43, "volume_Å3_per_atom": 13.62, "magnetic_order": "none", "formation_energy_with_spin_orbit_eV_per_atom": -2.697, "band_gap_with_spin_orbit_eV": 1.83, "least_direct_gap_with_spin_orbit_eV": 2.02, "dimensions_of_bonding": 2, "is_polar": false, "nearest_neighbours_Å": {"Ti–O": 1.92, "Pb–O": 2.3}, "neighbours": {"Pb": "6 O (3 at 2.30 to 2.35 and 3 at 2.75 to 2.92 Å) [1 more O at 3.38 Å]", "Ti1": "6 O (4 at 1.95 and 2 at 1.96 Å) [TiO₆ octahedron, angles 82 to 98°]", "Ti2": "6 O (2 at 1.92, 2 at 1.95 and 2 at 2.05 Å) [TiO₆ octahedron, angles 80 to 99°]", "O1": "3 Ti (1 at 1.96 and 2 at 2.05 Å) and 1 Pb at 2.75 Å", "O2": "2 Ti at 1.92 Å (97° apart) and 1 Pb at 2.35 Å", "O3": "2 Ti at 1.95 Å (101° apart) and 2 Pb at 2.30 and 2.92 Å"}, "shortest_distances_of_other_pairs_Å": {"Ti–Ti": 2.89, "Pb–Ti": 3.75, "Pb–Pb": 3.76}, "lowest_mixture_of_other_formulas": [{"formula": "PbTiO3", "space_group": "P4mm", "share_of_atoms": 0.577, "formation_energy_eV_per_atom": -2.602, "structure_is_from": "the Materials Project"}, {"formula": "PbTi3O7", "space_group": "P2_1/m", "share_of_atoms": 0.423, "formation_energy_eV_per_atom": -3.03, "structure_is_from": "the Materials Project"}], "energy_above_that_mixture_meV_per_atom": 39}, "notes_on_the_results": {"notes": ["Through its 6 O, Pb shares edges with 2 Pb and 3 Ti, and corners with 7 Ti. Through its 6 O, Ti1 shares edges with 2 Pb and 4 Ti, and corners with 6 Pb. Through its 6 O, Ti2 shares edges with 2 Pb and 4 Ti, and corners with 4 Pb.", "The strongest bonds, judged by their lengths, form layers, and the shortest contact between those is Pb–O at 2.75 Å. The longer bonds between the layers would make it count as three-dimensional if all were about 0.1 Å shorter, so calling it layered says little about how firmly the layers hold.", "The relaxed crystal is itself among the listed phases, one from Alexandria.", "No moments survive from a start with parallel spins.", "The band gap is indirect, from the zone-boundary point k = (1, 0, 0) to Γ. The least direct gap lies at the zone-boundary point k = (1, 0, 0). Here k is in the reciprocal axes of the conventional cell."]}, "run_times": {"relaxation_and_ground_state": ["r²SCAN+rVV10 single point, 2 runs (13 atoms): 7 s (32 k-points) and 14 s (48 k-points, spin-polarised) on 4 vCPUs (AMD EPYC).", "r²SCAN+rVV10 relaxation, 2 runs (13 atoms): 8 s (48 k-points, 8 steps) and 10 s (240 k-points, 2 steps) on 16 vCPUs (AMD EPYC).", "r²SCAN+rVV10 single point with band energies (13 atoms, 60 k-points, bands at 116 k-points): 8 s on 16 vCPUs (AMD EPYC).", "r²SCAN+rVV10 single point with band energies (13 atoms, 60 k-points, bands at 10 k-points): 9 s on 4 vCPUs (AMD EPYC).", "r²SCAN+rVV10+SOC single point with band energies (13 atoms, 32 k-points, bands at 11 k-points): 8 s on 16 vCPUs (AMD EPYC).", "Together these used 11 vCPU-minutes."]}}